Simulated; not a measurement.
{"formula": "CaLaMnSnO6", "space_group": "P1", "property": "electric field gradients and quadrupole couplings", "method": {"name": "r²SCAN+U (U = 1.7 eV on Mn)", "program": "dft", "known_error": "In our tests on 74 crystals, none a known magnet or with a U, 83 quadrupole couplings lay typically 10% from the measured ones, but small ones can be far off, and in four salts with nearly degenerate d orbitals Fe's Mössbauer splittings were mostly 1.6 to 3 times too large."}, "notes": ["The gradients are for atoms at rest. Vzz is the tensor's principal value of largest size. A coupling is the size of eQVzz/h, for the isotope's tabulated quadrupole moment Q (Stone, IAEA, INDC(NDS)-0833, 2021). A site's number counts its element's sites in the structure's order.", "Spin–orbit coupling is left out, which can move the gradients at and beside Sn. In our tests it moved some heavy elements' by next to nothing, and Bi's in Bi₂Se₃ by over half.", "The gradients are those of the magnetic state, whose order, uneven filling of the orbitals or slight distortion can give a site a gradient or an asymmetry that the structure's symmetry forbids. Where it makes a site's atoms differ, the largest is given. An NQR line leaves out the hyperfine field of that order, which would split it.", "The remaining notes are on the crystal's structure and ground state.", "In our tests on oxides, the gap in r²SCAN with a U missed measured ones by 0.5 eV on average, and was about as often too wide as too narrow.", "r²SCAN+U can choose the wrong magnetic order, or give one to a crystal that really has none.", "With a U, an order of the d orbitals can distort a crystal far more than it really does."], "caution": "Some of these results are doubtful; see the notes after them.", "values": {"sites": {"Ca1": {"Vzz_1e21_V_per_m2": -2.77, "asymmetry": 0.52, "isotope": "43Ca", "quadrupole_coupling_size_MHz": 2.73, "highest_NQR_line_MHz": 0.569}, "Ca2": {"Vzz_1e21_V_per_m2": -2.05, "asymmetry": 0.15, "isotope": "43Ca", "quadrupole_coupling_size_MHz": 2.02, "highest_NQR_line_MHz": 0.432}, "La1": {"Vzz_1e21_V_per_m2": -13.6, "asymmetry": 0.89, "isotope": "139La", "quadrupole_coupling_size_MHz": 67.6, "highest_NQR_line_MHz": 13.3}, "La2": {"Vzz_1e21_V_per_m2": -11.2, "asymmetry": 0.32, "isotope": "139La", "quadrupole_coupling_size_MHz": 55.7, "highest_NQR_line_MHz": 11.8}, "Mn1": {"Vzz_1e21_V_per_m2": -2.38, "asymmetry": 0.06, "Vzz_axis": "at 82° to its shortest bond (to O)", "isotope": "55Mn", "quadrupole_coupling_size_MHz": 19.0, "highest_NQR_line_MHz": 5.68}, "Mn2": {"Vzz_1e21_V_per_m2": -2.68, "asymmetry": 0.19, "Vzz_axis": "at 89° to its shortest bond (to O)", "isotope": "55Mn", "quadrupole_coupling_size_MHz": 21.4, "highest_NQR_line_MHz": 6.37}, "Sn1": {"Vzz_1e21_V_per_m2": -8.18, "asymmetry": 0.31}, "Sn2": {"Vzz_1e21_V_per_m2": -9.17, "asymmetry": 0.18}, "O1": {"Vzz_1e21_V_per_m2": 7.63, "asymmetry": 0.25, "isotope": "17O", "quadrupole_coupling_size_MHz": 4.72, "highest_NQR_line_MHz": 1.4}, "O2": {"Vzz_1e21_V_per_m2": 6.94, "asymmetry": 0.15, "isotope": "17O", "quadrupole_coupling_size_MHz": 4.3, "highest_NQR_line_MHz": 1.28}, "O3": {"Vzz_1e21_V_per_m2": 7.07, "asymmetry": 0.17, "isotope": "17O", "quadrupole_coupling_size_MHz": 4.38, "highest_NQR_line_MHz": 1.31}, "O4": {"Vzz_1e21_V_per_m2": 7.48, "asymmetry": 0.22, "isotope": "17O", "quadrupole_coupling_size_MHz": 4.63, "highest_NQR_line_MHz": 1.38}, "O5": {"Vzz_1e21_V_per_m2": 7.47, "asymmetry": 0.3, "isotope": "17O", "quadrupole_coupling_size_MHz": 4.63, "highest_NQR_line_MHz": 1.36}, "O6": {"Vzz_1e21_V_per_m2": 7.56, "asymmetry": 0.12, "isotope": "17O", "quadrupole_coupling_size_MHz": 4.68, "highest_NQR_line_MHz": 1.4}, "O7": {"Vzz_1e21_V_per_m2": 7.74, "asymmetry": 0.23, "isotope": "17O", "quadrupole_coupling_size_MHz": 4.79, "highest_NQR_line_MHz": 1.42}, "O8": {"Vzz_1e21_V_per_m2": 7.71, "asymmetry": 0.16, "isotope": "17O", "quadrupole_coupling_size_MHz": 4.77, "highest_NQR_line_MHz": 1.42}, "O9": {"Vzz_1e21_V_per_m2": 7.66, "asymmetry": 0.25, "isotope": "17O", "quadrupole_coupling_size_MHz": 4.74, "highest_NQR_line_MHz": 1.41}, "O10": {"Vzz_1e21_V_per_m2": 6.96, "asymmetry": 0.35, "isotope": "17O", "quadrupole_coupling_size_MHz": 4.31, "highest_NQR_line_MHz": 1.26}, "O11": {"Vzz_1e21_V_per_m2": 6.87, "asymmetry": 0.33, "isotope": "17O", "quadrupole_coupling_size_MHz": 4.25, "highest_NQR_line_MHz": 1.25}, "O12": {"Vzz_1e21_V_per_m2": 7.38, "asymmetry": 0.24, "isotope": "17O", "quadrupole_coupling_size_MHz": 4.57, "highest_NQR_line_MHz": 1.36}}}, "structure": {"cell": {"a": 5.617, "b": 5.745, "c": 7.746, "alpha": 89.4, "beta": 89.52, "gamma": 86.14}, "sites": [["Ca", "1a", 0, 0, 0], ["Ca", "1a", 0.4891, 0.6028, 0.4982], ["La", "1a", 0.0069, 0.0951, 0.5012], ["La", "1a", 0.5189, 0.509, 0.0011], ["Mn", "1a", 0.0059, 0.5537, 0.2522], ["Mn", "1a", 0.5034, 0.0508, 0.7513], ["Sn", "1a", 0.0071, 0.5519, 0.7503], ["Sn", "1a", 0.5038, 0.0496, 0.2492], ["O", "1a", 0.0918, 0.5827, 0.0099], ["O", "1a", 0.2028, 0.8294, 0.7036], ["O", "1a", 0.2211, 0.8563, 0.2945], ["O", "1a", 0.2945, 0.3574, 0.2977], ["O", "1a", 0.314, 0.3401, 0.6999], ["O", "1a", 0.409, 0.0797, 0.9912], ["O", "1a", 0.589, 0.0175, 0.5094], ["O", "1a", 0.7061, 0.7706, 0.8011], ["O", "1a", 0.7149, 0.7445, 0.2088], ["O", "1a", 0.7893, 0.2393, 0.2022], ["O", "1a", 0.8164, 0.2696, 0.8008], ["O", "1a", 0.9098, 0.5251, 0.4929]], "relaxed_in": "r²SCAN+U (U = 1.7 eV on Mn)", "starting_structure": "a calculated one from the Alexandria database"}, "ground_state": {"method": "r²SCAN+U", "program": "dft", "energy_above_hull_meV_per_atom": 40, "magnetic_order": "ferromagnetic", "kind_of_order_is_decided_in_this_method": false}, "notes_on_the_results": {"notes": ["By Löwdin's projections, Mn1's d orbitals hold 5.02 electrons, and dxy + dx²−y² − (dxz + dyz)/2 − dz² is −0.37, with z along the axis of Vzz; Mn2's d orbitals hold 5.02 electrons, and dxy + dx²−y² − (dxz + dyz)/2 − dz² is −0.40, with z along the axis of Vzz. These counts move charge from anions to cations, so they compare only between sites with like neighbours, and to about 0.03 electron. A positive imbalance makes Vzz more positive, but uneven p orbitals, which aren't counted, often outweigh it.", "Where the asymmetry is near 1, Vzz's sign and axis say little.", "The remaining notes are on the crystal's structure and ground state.", "The crystal's relaxation began in space group Pc with 20 atoms in the primitive cell, and didn't keep that symmetry.", "The magnetic order is undecided, since an order that lay near or below parallel spins in rougher runs has no final run on this structure.", "The gap depends on the magnetic order: on the k-points of the final runs in r²SCAN+U, an order with opposed spins at +1.9 meV per Mn has a gap about 0.6 eV wider than the given order's.", "The electrons with a U may settle in several states, and this is the lowest that a search found in this cell."]}, "run_times": {"this_property": ["r²SCAN+U single point with electric field gradients (40 atoms, 96 k-points, spin-polarised): 4.1 min on 16 vCPUs (AMD EPYC).", "r²SCAN+U single point (40 atoms, 96 k-points, spin-polarised): 5.0 min on 16 vCPUs (AMD EPYC).", "Together these used 2.4 vCPU-hours."]}}